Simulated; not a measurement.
{"formula": "Sc2WFe3", "space_group": "P6_3/mmc", "property": "electric field gradients and quadrupole couplings", "method": {"name": "r²SCAN", "program": "dft", "known_error": "In our tests on 74 crystals, none a known magnet or with a U, 83 quadrupole couplings lay typically 10% from the measured ones, but small ones can be far off, and in four salts with nearly degenerate d orbitals Fe's Mössbauer splittings were mostly 1.6 to 3 times too large."}, "notes": ["The gradients are for atoms at rest. Vzz is the tensor's principal value of largest size. A coupling is the size of eQVzz/h, for the isotope's tabulated quadrupole moment Q (Stone, IAEA, INDC(NDS)-0833, 2021).", "Spin–orbit coupling is left out, which can move the gradients at and beside W. In our tests it moved some heavy elements' by next to nothing, and Bi's in Bi₂Se₃ by over half.", "We haven't compared a gradient at W with measurement, so the known error doesn't cover it.", "The gradients are those of the magnetic state, whose order, uneven filling of the orbitals or slight distortion can give a site a gradient or an asymmetry that the structure's symmetry forbids. Where it makes a site's atoms differ, the largest is given. An NQR line leaves out the hyperfine field of that order, which would split it.", "The remaining notes are on the crystal's structure and ground state.", "r²SCAN puts the magnetic metals Cr, Fe and Co too low in energy beside many of their compounds, so one that has been made can seem unstable, most of all where that element is among its competing phases.", "r²SCAN can give a metal moments that are too large, or that the real one lacks, and can choose the wrong order."], "caution": "Some of these results are doubtful; see the notes after them.", "structure": {"cell": {"a": 5.118, "c": 8.109}, "sites": [["Sc", "4f", "1/3", "2/3", 0.0611], ["W", "2a", 0, 0, 0], ["Fe", "6h", 0.8278, 0.6556, 0.25]], "relaxed_in": "r²SCAN", "starting_structure": "a calculated one from the Alexandria database"}, "values": {"sites": {"Sc": {"Vzz_1e21_V_per_m2": 0.64, "asymmetry": 0.0, "Vzz_axis": "along c (towards a neighbouring Sc)", "isotope": "45Sc", "quadrupole_coupling_size_MHz": 3.38, "highest_NQR_line_MHz": 0.725}, "W": {"Vzz_1e21_V_per_m2": -21.3, "asymmetry": 0.0}, "Fe": {"Vzz_1e21_V_per_m2": -4.04, "asymmetry": 0.02}}}, "ground_state": {"method": "r²SCAN", "program": "dft", "energy_above_hull_meV_per_atom": 102, "magnetic_order": "antiferromagnetic"}, "notes_on_the_results": {"notes": ["At W and Fe, a coarser mesh of k-points may change the gradient by up to a quarter, or by 0.04 × 10²¹ V/m² where it is small."]}, "run_times": {"this_property": ["r²SCAN single point with electric field gradients, 2 runs (12 atoms, spin-polarised): 43 s (600 k-points) and 61 s (1,176 k-points) on 16 vCPUs (AMD EPYC)."]}}